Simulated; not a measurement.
{"formula": "Cs2SO4", "space_group": "Pnma", "property": "point defect", "of": {"defect": "O vacancy", "site": ["O", "4c", 0.4376, 0.25, 0.5881]}, "method": {"name": "r²SCAN supercell at one k-point, searched from several starting structures in PBEsol, corrected for its size, and set against HSE06's band edges", "program": "VASP 6.6.1, with our DFT code for the band edges and the permittivity, and pydefect 0.10.1 for the correction", "known_error": "Seven anion vacancies' levels were 0.6 eV from measured ones on average; formation energies were 0.5 eV off for Schottky and Frenkel pairs, nearly all in halides, and a like calculation of neutral oxygen vacancies was 0.8 eV off."}, "notes": ["The remaining notes are on the crystal's structure and ground state.", "The gap in r²SCAN is typically 20 to 30% too narrow, by our tests."], "caution": "Some of these results are doubtful; see the notes after them.", "values": {"host_band_gap_eV": 7.02, "stable_charges": [1, 0], "further_charges_may_be_stable": true, "transition_levels": [{"charges": "+1/0", "above_valence_band_eV": 1.85, "below_conduction_band_eV": 5.17}], "formation_energy_with_fermi_level_at_valence_band_top_eV": {"+2": -1.14, "+1": -1.33, "0": 0.52}, "formation_energy_with_fermi_level_in_mid_gap_eV": 0.52, "growth_for_these_energies": {"favours_the_defect": "most", "chemical_potentials_from_elements_at_0_K_eV": {"O": -2.66}, "in_equilibrium_with": ["solid Cs₂S from the Materials Project"]}, "opposite_growth": {"chemical_potentials_from_elements_at_0_K_eV": {"O": -1.1}, "in_equilibrium_with": ["O₂ gas at 1000 K and 1 bar"], "adds_to_formation_energy_eV": 1.56}, "unpaired_electrons": {"+1": 1, "0": 0}, "capture_of_a_carrier": {"charge_before": 1, "captures": "electron", "zero_phonon_line_eV": 5.17, "relaxation_energy_eV": 1.7, "mean_phonon_energy_meV": 88, "huang_rhys_factor": null, "classical_barrier_to_nonradiative_capture_eV": 1.77, "emission_peak_if_radiative_eV": 3.47, "emission_width_at_300_K_eV": 0.94}}, "structure": {"cell": {"a": 8.279, "b": 6.259, "c": 10.962}, "sites": [["Cs", "4c", 0.0121, 0.25, 0.1982], ["Cs", "4c", 0.3264, 0.25, 0.9086], ["S", "4c", 0.2587, 0.25, 0.5828], ["O", "4c", 0.2026, 0.25, 0.4536], ["O", "4c", 0.4376, 0.25, 0.5881], ["O", "8d", 0.1949, 0.056, 0.6448]], "relaxed_in": "r²SCAN", "starting_structure": "a measured one from the Crystallography Open Database"}, "ground_state": {"method": "r²SCAN", "program": "our DFT code", "energy_above_hull_meV_per_atom": 0, "magnetic_order": "none"}, "notes_on_the_results": {"notes": ["From another starting structure this defect rearranged the whole cell, so a lower form exists, its energies are upper limits, and its levels may be wrong.", "Charges from +2 to 0 were calculated, in a supercell of 56 atoms whose images lie 10.4 Å apart. There, at one mean-value k-point, away from Γ, VASP relaxed seven defect structures with PBEsol, and then, with r²SCAN, the best at each charge that the defect held. A relaxation stops, often at its first step in the second functional, once it is predicted to gain under 4 meV more in the first or 8 meV in the second, and that gain is counted. One that runs out of steps may have up to 50 meV left. The size correction (after Kumagai and Oba) uses a static permittivity of 6.4 to 7.0 by axis. Of two sites it is on the one that is lowest at a charge of +2, by 0.09 eV in PBEsol. Its other charges were started only there, and on another site its levels may differ.", "Aligned by the mean electrostatic potential, HSE06's valence-band top lies 0.84 eV below r²SCAN's, and its conduction-band bottom 0.15 eV above r²SCAN's, whose gap is 6.03 eV with the supercell's settings. Unless it is said below, a deep level stays put while those edges move, so its depth changes by that edge's shift.", "At a charge of +1, with one unpaired electron and 98% of the atoms' spin on one S and three O, its nearest S (at first 1.48 Å away) moves about 0.05 Å outwards. At a charge of 0, its nearest S (at first 1.48 Å away) moves about 0.15 Å inwards.", "At a charge of +1 the defect can capture an electron from the conduction-band bottom, which frees 5.17 eV. The atoms then move, by 5.7 amu^½ Å in mass-weighted distance, and give 1.70 eV to phonons, so the emission peaks at 3.47 eV. Of that relaxation, 0.48 eV is the correction for the cell's size, mostly for the ions' polarisation beyond it. The motion and its forces are only those within the cell. By the forces that set off that motion, the phonons' mean energy is 88 meV, and so the Huang–Rhys factor is 19. That makes the band 0.91 eV wide at half its height in the cold, and 0.94 eV at 300 K. The two states' parabolas cross 1.8 eV up, which is the classical barrier to capture without light. Any error in HSE06's gap passes into these energies. Stiff modes rule the phonons' mean energy, and far softer ones the atoms' motion, so that Huang–Rhys factor can't be trusted. The electron is taken from its band's edge, though by this method it first traps itself in this crystal, by 0.71 eV, which would lower the zero-phonon line by as much. In our tests in GaN, this method's emission peaks were 0.15 to 0.9 eV too low.", "It didn't settle on every site, so a lower one may have been missed. No run was made at a negative charge, since the search stops where PBEsol shows no level of the defect's own for more electrons, so such a state isn't ruled out.", "At a charge of +2, the S that has lost its O may regain a fourth bond by sharing an anion from nearby. Two thirds of such vacancies relaxed to that form in our runs, but no starting structure had it, and this one may have missed it. Of eight that missed it and were repeated in a larger supercell, two reached it there, in zircon-type YVO₄ and ScVO₄, and their energies fell by 1.7 and 1.0 eV. So here the energy at +2 may be too high, and a level too low or missing.", "O₂ is taken as no richer than at 1000 K and 1 bar, and all else is at 0 K. With the Fermi level less than 1.33 eV above the valence-band top its energy is below zero, so it would form until it had pushed the Fermi level back.", "HSE06 often makes so wide a gap too narrow, by a few tenths of an eV or, in the widest, by over 2 eV, so levels may lie further from one edge or both than is given, and one just inside the true gap may be missed. The edges' error also passes into the formation energies of charged states, and of those with a shallow or localised carrier.", "The remaining notes are on the crystal's structure and ground state.", "Learned potentials relaxed some other structures of this formula and put them higher, and DFT didn't calculate them, so one may still be lower."]}, "run_times": {"this_property": ["Our DFT code, r²SCAN single point (28 atoms, 24 k-points): 21 s on 4 vCPUs (Intel Xeon).", "Our DFT code, HSE06 single point with band energies (28 atoms, 12 k-points, bands at 1 k-point): 99 s on 16 vCPUs (Intel Xeon).", "Our DFT code, r²SCAN single point with band energies (28 atoms, 54 k-points, bands at 4 k-points): 9 s on 16 vCPUs (AMD EPYC).", "Our DFT code, r²SCAN DFPT Γ-point phonons, permittivity and Born charges with their ground state (28 atoms, 24 k-points, further k-points of its own for the field's response): 76 s on 16 vCPUs (AMD EPYC).", "pydefect, finite-size charge corrections, 9 runs: 1 to 2 s each on 4 vCPUs, summing to 16 s.", "Its runs, timed or not, include those on the perfect crystal, and any on an element, but not those behind its hull of competing phases."]}}